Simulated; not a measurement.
{"formula": "Nb0.5Ta0.5Al3", "space_group": "I4/mmm", "property": "random alloy", "of": {"alloy": "Nb1-xTaxAl3", "x": 0.5}, "method": {"name": "r²SCAN on a special quasirandom cell of 64 atoms, at 0 K and without the entropy of mixing", "program": "The DFT code, and icet 4.0 for the arrangement", "known_error": "We have no test on such alloys, and in our tests on eight alloys of two metals, the mixing energy missed the measured or fitted one by 17 meV per atom on average, and by 48 in Cu–Au."}, "notes": ["Neither end member was found to have moments, and the cell was calculated without spin.", "The distances are means over each shared site's 12 nearest atoms.", "The formation energy is relative to bcc Nb, bcc Ta and fcc Al."], "values": {"mixing_energy_meV_per_atom": -0.8, "interaction_parameter_eV_per_shared_site": -0.013, "formation_energy_eV_per_atom": -0.426, "density_g_per_cm3": 5.76, "volume_Å3_per_atom": 15.7, "volume_above_vegards_law_percent": 0.0, "mean_nearest_neighbour_distances_Å": {"Nb–Al": 2.82, "Ta–Al": 2.82}}, "structure": {"cell": {"a": 3.835, "c": 8.541}, "sites": [[{"Nb": 0.5, "Ta": 0.5}, "2a", 0, 0, 0], ["Al", "2b", 0, 0, 0.5], ["Al", "4d", 0, 0.5, 0.25]], "relaxed_in": "r²SCAN", "starting_structure": "one between the relaxed NbAl3 and TaAl3, both begun in the structure of NbAl3, which is a calculated one from the Materials Project"}, "ground_state": {"method": "r²SCAN", "program": "dft", "energy_above_hull_meV_per_atom": 0}, "notes_on_the_results": {"notes": ["The mixing energy takes the end members on the cell's own k-points, and would be −0.7 meV per atom with them on their usual meshes. In our tests on small cells of metals, the k-points left errors of up to 4 meV per atom in the mixing energy.", "The structure is the supercell's average, in NbAl3's symmetry, and the atoms lie up to 0.01 Å from its sites. A learned potential took the relaxation's first steps, and DFT finished it.", "Another structure of this formula, one from the Materials Project in space group P4/mmm, is level with the crystal, and has nearly the same volume."]}, "run_times": {"this_property": ["r²SCAN single point, 8 runs (4 atoms): from 1 s (512 k-points, light settings) to 6 s (2,000 k-points) on 4 vCPUs, summing to 25 s.", "r²SCAN single point (64 atoms, 5×5×5 k-mesh): 6.0 min on 16 vCPUs (AMD EPYC).", "r²SCAN relaxation, 2 runs (4 atoms, 600 k-points, 4 steps): 4 to 6 s each on 4 vCPUs (AMD EPYC).", "r²SCAN relaxation, 3 runs: from 6 s (4 atoms, 3,456 k-points, 4 steps) to 5.0 min (64 atoms, 48 k-points, 6 steps) on 16 vCPUs (AMD EPYC), summing to 5.3 min.", "r²SCAN single point with band energies, 6 runs (4 atoms, 800 k-points): from 2 s (bands at 20 k-points) to 4 s (bands at 278 k-points) on 4 vCPUs (AMD EPYC), summing to 16 s.", "r²SCAN single point with band energies, 2 runs (4 atoms, 800 k-points, bands at 969 k-points): 3 to 6 s each on 16 vCPUs (AMD EPYC).", "The learned potential PET-MAD, first guess at the structure, which DFT may not use (4 atoms): 9 s on 4 vCPUs (Intel Xeon).", "The learned potential PET-MAD, relaxations of the shaken end members, with the choice of their supercell, 2 runs: 24 s (64 atoms) and 31 s (120 atoms) on 4 vCPUs (Intel Xeon).", "HSE06 single point with band energies, 2 runs (4 atoms, 245 k-points, bands at 7 k-points): 21 to 24 s each on 16 vCPUs (AMD EPYC).", "icet and the learned potential PET-MAD, search for a special quasirandom structure, and its relaxation to start DFT from (64 atoms): 20 s on 4 vCPUs (Intel Xeon).", "Together these used 3.4 vCPU-hours.", "Its runs, timed or not, include those on its pure end members."]}}